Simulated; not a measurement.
{"formula": "ZnCr2O4", "space_group": "Fd-3m", "property": "the optical frequencies, with the atoms that move in each", "method": {"name": "lattice dynamics at Γ, starting from the crystal as relaxed in AM05", "program": "VASP 6.6.1", "run_in": "AM05", "as_run": ["VASP calculated the vibrations at Γ from displacements in AM05, for the relaxed crystal, in its magnetic order and averaged over that order's domains."], "in_general": "The harmonic frequencies at the zone centre of the primitive cell are calculated in the ground state's own method and magnetic order, for a metal or an insulator. They leave out the longitudinal shift, anharmonicity and the rest of the zone, so they can't show that a crystal is stable. Against 15 or more crystals' measurements, r²SCAN's and HSE06's highest frequency was typically 2 or 3% off, more if soft. Our DFT code gives the force constants, or VASP the forces on displaced atoms, from which our own scripts take them. The scripts impose the crystal's symmetry and the acoustic sum rule, and find the modes."}, "notes": ["VASP calculated the vibrations at Γ from displacements in AM05, for the relaxed crystal, in its magnetic order and averaged over that order's domains."], "values": {"lowest_optical_vibration_at_Γ_in_cm⁻¹": 162, "highest_vibration_at_Γ_without_the_longitudinal_shift_in_cm⁻¹": 662}, "structure": {"origin_choice": 2, "cell": {"a": 8.272}, "sites": [["Zn", "8a", 0.125, 0.125, 0.125], ["Cr", "16d", 0.5, 0.5, 0.5], ["O", "32e", 0.2612, 0.2612, 0.2612]], "relaxed_in": "AM05", "starting_structure": "a measured one from the Crystallography Open Database"}, "notes_on_the_results": {"notes": ["Optical vibrations at Γ in cm⁻¹, each with the element that has the largest share of its kinetic energy: 162 (×3, 48% Zn), 178 (×3, 95% Zn), 203 (×3, 78% Cr), 276 (×2, 96% Cr), 328 (×3, 65% Cr), 380 (90% Cr), 422 (×3, 100% O), 438 (×2, 100% O), 445 (×3, 78% O), 465 (×2, 96% O), 479 (×3, 65% O), 491 (×3, 97% O), 579 (×3, 98% O), 597 (×3, 78% O), 638 (90% O), 662 (100% O). In a polar crystal these are the transverse frequencies.", "Each element's frequency in cm⁻¹, if one of its atoms moved in every primitive cell, all in step, with the other atoms held, as a root mean square over sites and directions: Zn 205, Cr 324 and O 487. The root mean square of all the frequencies at Γ, with the three acoustic ones as zero, is 414 cm⁻¹."]}, "run_times": {"this_calculation": ["VASP, AM05 forces in one displaced cell for Γ phonons, 11 runs (28 atoms, 96 k-points, spin-polarised): 16 to 46 min each on 16 vCPUs, summing to 5.8 h."]}}